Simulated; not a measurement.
{"formula": "Cu3VO6", "space_group": "Cmc2_1", "property": "band gap", "method": {"name": "HSE06, without phonons or spin–orbit coupling", "program": "dft", "known_error": "In our tests on nine magnetic oxides of copper, HSE06's gap was always wider than the measured one, by 1.4 eV on average."}, "notes": ["Whether the gap is direct is judged in the zone of the magnetic cell, which is twice as large as the crystal's primitive cell and folds its bands.", "The remaining notes are on the crystal's structure and ground state.", "r²SCAN can choose the wrong magnetic order, or give one to a crystal that really has none."], "values": {"band_gap_eV": 2.2, "gap_type": "indirect", "least_direct_gap_eV": 2.45, "sizes_of_the_largest_moments_within_atomic_spheres_μB": {"Cu": 0.75}}, "structure": {"cell": {"a": 7.934, "b": 11.853, "c": 5.303}, "sites": [["Cu", "4a", 0, 0.0074, 0], ["Cu", "8b", 0.181, 0.3916, 0.13], ["V", "4a", 0, 0.3018, 0.5988], ["O", "4a", 0, 0.3374, 0.9235], ["O", "4a", 0, 0.4192, 0.3877], ["O", "8b", 0.1581, 0.0036, 0.7493], ["O", "8b", 0.1693, 0.2247, 0.5321]], "relaxed_in": "r²SCAN", "starting_structure": "a calculated one from the Alexandria database"}, "ground_state": {"method": "r²SCAN", "program": "dft", "energy_above_hull_meV_per_atom": 64, "band_gap_eV": 0.74, "magnetic_order": "antiferromagnetic"}, "run_times": {"this_property": ["HSE06 single point with band energies (40 atoms, 16 k-points, bands at 8 k-points, spin-polarised): 3.9 min on 32 vCPUs (AMD EPYC)."]}}